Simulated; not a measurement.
{"formula": "Ti2N", "space_group": "P4_2/mnm", "property": "surface energy and work function", "of": {"face": "(0 0 1)", "termination": "half a plane of Ti2N, with Ti2N at 1.51 Å beneath it as cut"}, "method": {"name": "r²SCAN on a slab", "program": "dft", "known_error": "In our r²SCAN tests, work functions were 0.2 eV too low on average and up to 0.7 (37 faces of 16 crystals), and five elements' mean surface energies within 21% of measurement; compounds' are untested."}, "notes": ["The surface stress is rough: in our test on one face of a metal, it went from 0.8 to 1.9 N/m with the mesh and the thickness.", "The cut leaves half of one plane on each side, and a face that ends in a whole plane can have very different values.", "The cut breaks 53.4 Ti–Ti (2.84 to 3.02 Å) and 16.4 Ti–N (2.07 Å) bonds per nm², for the two new faces together.", "The slab is bare and stoichiometric. A learned potential (PET-OMat) chose its cut and starting positions, from which r²SCAN relaxed it. A reconstruction may have been missed, and no other thickness was tried."], "values": {"surface_energy_J_per_m2": 3.02, "work_function_eV": 2.95, "tensile_surface_stress_averaged_over_directions_N_per_m": 0.4, "outer_atoms_move_out_from_slab_middle_A": {"Ti": -0.15, "N": -0.07}}, "structure": {"cell": {"a": 4.936, "c": 3.022}, "sites": [["Ti", "4f", 0.2968, 0.2968, 0], ["N", "2a", 0, 0, 0]], "relaxed_in": "r²SCAN", "starting_structure": "a measured one from the Crystallography Open Database", "slab": {"atoms": 60, "thickness_A": 15.1, "surface_cell": {"a": 4.94, "b": 9.87, "gamma": 90.0}}}, "ground_state": {"method": "r²SCAN", "program": "dft", "energy_above_hull_meV_per_atom": 0, "magnetic_order": "none"}, "notes_on_the_results": {"notes": ["Another cut of this face gives 2.93 J/m²."]}, "run_times": {"this_property": ["The learned potential PET-OMat, first guess at the structure, which DFT may not use (6 atoms): 9 s on 4 vCPUs (AMD EPYC).", "The learned potential PET-OMat, screening and relaxations of candidate slabs, 4 runs (at most 112 atoms): from 27 s (1 face) to 2.8 min (12 faces) on 16 vCPUs, summing to 4.5 min.", "r²SCAN relaxation in a fixed cell, 4 runs (cell with vacuum): from 82 s (30 atoms, 64 k-points, 4 steps) to 9.0 min (60 atoms, 32 k-points, 5 steps) on 16 vCPUs (AMD EPYC), summing to 15 min.", "r²SCAN single point, 5 runs: from 27 s (12 atoms, 1,452 k-points) to 4.5 min (60 atoms, 66 k-points, cell with vacuum) on 16 vCPUs, summing to 6.9 min.", "r²SCAN single point, 3 runs (6 atoms): from 7 s (2,662 k-points) to 19 s (2,736 k-points) on 4 vCPUs (AMD EPYC), summing to 38 s.", "Together these used 7.1 vCPU-hours.", "These runs were for 4 cuts of its faces together."]}}